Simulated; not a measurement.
{"series": "Capture at the (+1/0) level of defects on a site of B in zinc-blende BAs", "what_changes": "the atom that is put in", "about": "These values are gathered from the members' own records, and the series may have further members that aren't given here. A pair of members is compared in the methods that have both. The methods disagree on it if two put it in opposite orders, each by more than any stated margin, and it's otherwise too close to tell if one is within that margin. Signs are counted likewise. A percentage is null where the mean size is within the margin. Agreement between methods doesn't show that they're right.", "quantities": [{"quantity": "the level above the valence band, in eV", "methods_and_checks": ["DFT, in supercells of 120 to 224 sites, with the screened hybrid HSE06, r²SCAN with 1/ε∞ of exact exchange (DD-r²SCAN), the middle-range hybrid HISS and plain r²SCAN. Each has its own band edges and its own curves, along the line between the two charges' minima. A small v is a vacancy. HSE06's levels passed their lab check, missing 55 measured ones, mostly in Si, Ge and GaN, by 0.13 eV on average (10% of the gap), while HISS's and r²SCAN's failed it. HSE06's differences within a host missed by 0.14 eV, nearly their own mean size, its only three in oxides were about 0.4 eV too shallow, and no gate oxide or silicon nitride was checked."], "members": [{"member": "Sc_B", "note": "Its own record has further notes. In Sc_B(+1), Sc has left its site. In Sc_B(0), Sc has left its site. It's outside the gap in r²SCAN.", "HSE06": 0.17, "DD-r²SCAN": 0.15, "HISS": 0.31, "r²SCAN": -0.06}, {"member": "Cr_B", "note": "Its own record has further notes.", "HSE06": 0.3, "DD-r²SCAN": 0.38, "HISS": 0.31, "r²SCAN": 0.3}, {"member": "Mn_B", "note": "Its own record has further notes.", "HSE06": 0.04, "DD-r²SCAN": 0.09, "HISS": 0.07, "r²SCAN": 0.04}, {"member": "Ge_B", "note": "It's outside the gap in HISS and r²SCAN.", "HSE06": 1.8, "DD-r²SCAN": 1.8, "HISS": 2.15, "r²SCAN": 1.39}, {"member": "As_B", "HSE06": 1.29, "DD-r²SCAN": 1.28, "HISS": 1.61}, {"member": "Sb_B", "note": "Its own record has further notes.", "HSE06": 1.34, "DD-r²SCAN": 1.35, "HISS": 1.63, "r²SCAN": 1.03}, {"member": "Bi_B", "note": "Its own record has further notes.", "HSE06": 1.08, "DD-r²SCAN": 1.09, "HISS": 1.37, "r²SCAN": 0.76}]}, {"quantity": "the mean of the two charges' relaxation energies, in eV", "methods_and_checks": ["DFT, in supercells of 120 to 224 sites, with the screened hybrid HSE06, r²SCAN with 1/ε∞ of exact exchange (DD-r²SCAN), the middle-range hybrid HISS and plain r²SCAN. Each has its own band edges and its own curves, along the line between the two charges' minima. A small v is a vacancy. These missed their lab check: 20 in HSE06, mostly in GaN, were too large by 0.17 eV on average (53% of their mean), as an offset and not a factor, though changes within a host were good to 28%."], "members": [{"member": "Sc_B", "note": "Its own record has further notes. In Sc_B(+1), Sc has left its site. In Sc_B(0), Sc has left its site. HSE06's, DD-r²SCAN's, HISS's and r²SCAN's rest on an extended curve.", "HSE06": 0.42, "DD-r²SCAN": 0.41, "HISS": 0.53, "r²SCAN": 0.32}, {"member": "Cr_B", "note": "Its own record has further notes.", "HSE06": 0.2, "DD-r²SCAN": 0.2, "HISS": 0.2, "r²SCAN": 0.18}, {"member": "Mn_B", "note": "Its own record has further notes.", "HSE06": 0.08, "DD-r²SCAN": 0.07, "HISS": 0.09, "r²SCAN": 0.05}, {"member": "Ge_B", "HSE06": 0.02, "DD-r²SCAN": 0.02, "HISS": 0.02, "r²SCAN": 0.02}, {"member": "As_B", "HSE06": 0.06, "DD-r²SCAN": 0.06, "HISS": 0.06, "r²SCAN": 0.05}, {"member": "Sb_B", "note": "Its own record has further notes.", "HSE06": 0.2, "DD-r²SCAN": 0.18, "HISS": 0.24, "r²SCAN": 0.11}, {"member": "Bi_B", "note": "Its own record has further notes.", "HSE06": 0.17, "DD-r²SCAN": 0.15, "HISS": 0.2, "r²SCAN": 0.09}], "agreement": {"margin": 0.03, "all methods": {"on_each_member's_sign": {"agree": 6, "disagree": 0, "too_close_to_tell": 1}, "on_each_pair's_order": {"agree": 15, "disagree": 1, "too_close_to_tell": 5}}, "DD-r²SCAN against HSE06": {"on_each_member's_sign": {"agree": 6, "disagree": 0, "too_close_to_tell": 1}, "on_each_pair's_order": {"agree": 17, "disagree": 0, "too_close_to_tell": 4}, "mean_difference": -0.00857, "mean_absolute_difference_as_percent_of_the_mean_size": 5.2, "mean_absolute_difference_in_changes_between_members_as_percent_of_their_mean_size": 6.9}, "HISS against HSE06": {"on_each_member's_sign": {"agree": 6, "disagree": 0, "too_close_to_tell": 1}, "on_each_pair's_order": {"agree": 17, "disagree": 0, "too_close_to_tell": 4}, "mean_difference": 0.0271, "mean_absolute_difference_as_percent_of_the_mean_size": 16.5, "mean_absolute_difference_in_changes_between_members_as_percent_of_their_mean_size": 27.5}, "r²SCAN against HSE06": {"on_each_member's_sign": {"agree": 6, "disagree": 0, "too_close_to_tell": 1}, "on_each_pair's_order": {"agree": 15, "disagree": 0, "too_close_to_tell": 6}, "mean_difference": -0.0471, "mean_absolute_difference_as_percent_of_the_mean_size": 28.7, "mean_absolute_difference_in_changes_between_members_as_percent_of_their_mean_size": 32.5}}}, {"quantity": "the classical barrier to capturing an electron, in eV, where the level is in the gap and the curves give one under 2.5", "methods_and_checks": ["DFT, in supercells of 120 to 224 sites, with the screened hybrid HSE06, r²SCAN with 1/ε∞ of exact exchange (DD-r²SCAN), the middle-range hybrid HISS and plain r²SCAN. Each has its own band edges and its own curves, along the line between the two charges' minima. A small v is a vacancy. These missed their lab check: half of 16 in HSE06 were 0.12 to 2.3 eV where the measured activation energy is under 0.09, so a high one doesn't show that the real capture is slow."], "members": [{"member": "Sc_B", "note": "Its own record has further notes. In Sc_B(+1), Sc has left its site. In Sc_B(0), Sc has left its site. HSE06's is not found, as the level stops moving."}, {"member": "Cr_B", "note": "Its own record has further notes. HSE06's is over 2.5. r²SCAN's rests on an extended curve."}, {"member": "Mn_B", "note": "Its own record has further notes. HSE06's is over 2.5."}, {"member": "Ge_B", "HSE06": 0.0, "DD-r²SCAN": 0.06}, {"member": "As_B", "note": "HSE06's, HISS's and r²SCAN's rest on an extended curve."}, {"member": "Sb_B", "note": "Its own record has further notes. HSE06's is not found, as the level stops moving."}, {"member": "Bi_B", "note": "Its own record has further notes. HSE06's is not found, as the level stops moving."}]}, {"quantity": "the classical barrier to capturing a hole, in eV, where the level is in the gap and the curves give one under 2.5", "methods_and_checks": ["DFT, in supercells of 120 to 224 sites, with the screened hybrid HSE06, r²SCAN with 1/ε∞ of exact exchange (DD-r²SCAN), the middle-range hybrid HISS and plain r²SCAN. Each has its own band edges and its own curves, along the line between the two charges' minima. A small v is a vacancy. These missed their lab check: half of 16 in HSE06 were 0.12 to 2.3 eV where the measured activation energy is under 0.09, so a high one doesn't show that the real capture is slow."], "members": [{"member": "Sc_B", "note": "Its own record has further notes. In Sc_B(+1), Sc has left its site. In Sc_B(0), Sc has left its site. HSE06's, DD-r²SCAN's and HISS's rest on an extended curve.", "HSE06": 0.06, "DD-r²SCAN": 0.06, "HISS": 0.06}, {"member": "Cr_B", "note": "Its own record has further notes. HSE06's, DD-r²SCAN's, HISS's and r²SCAN's rest on an extended curve.", "HSE06": 0.02, "DD-r²SCAN": 0.05, "HISS": 0.02, "r²SCAN": 0.02}, {"member": "Mn_B", "note": "Its own record has further notes. DD-r²SCAN's rests on an extended curve.", "HSE06": 0.0, "DD-r²SCAN": 0.0, "HISS": 0.0, "r²SCAN": 0.0}, {"member": "Ge_B", "note": "HSE06's is over 2.5."}, {"member": "As_B", "note": "HSE06's is over 2.5."}, {"member": "Sb_B", "note": "Its own record has further notes. HSE06's, DD-r²SCAN's and r²SCAN's rest on an extended curve."}, {"member": "Bi_B", "note": "Its own record has further notes."}]}]}